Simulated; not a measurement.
{"formula": "Y2MgCu2", "space_group": "Immm", "property": "electric field gradients and quadrupole couplings", "method": {"name": "r²SCAN", "program": "dft", "known_error": "In our tests on 74 crystals, 83 quadrupole couplings of various elements lay typically 10% from the measured ones, and within 25% four times in five, though small ones can be far off."}, "notes": ["The gradients are for atoms at rest. Vzz is the tensor's principal value of largest size. A coupling is the size of eQVzz/h, for the isotope's tabulated quadrupole moment Q (Stone, IAEA, INDC(NDS)-0833, 2021)."], "caution": "Some of these results are doubtful; see the notes after them.", "structure": {"cell": {"a": 4.473, "b": 5.889, "c": 8.12}, "sites": [["Y", "4i", 0, 0, 0.2903], ["Mg", "2b", 0, 0.5, 0.5], ["Cu", "4g", 0, 0.2954, 0]], "relaxed_in": "r²SCAN", "starting_structure": "a calculated one from the Alexandria database"}, "values": {"sites": {"Y": {"Vzz_1e21_V_per_m2": -2.66, "asymmetry": 0.64}, "Mg": {"Vzz_1e21_V_per_m2": 1.75, "asymmetry": 0.25, "isotope": "25Mg", "quadrupole_coupling_size_MHz": 8.41, "highest_NQR_line_MHz": 2.49}, "Cu": {"Vzz_1e21_V_per_m2": 4.0, "asymmetry": 0.12, "Vzz_axis": "along c", "isotope": "63Cu", "quadrupole_coupling_size_MHz": 21.3, "highest_NQR_line_MHz": 10.7}}}, "ground_state": {"method": "r²SCAN", "program": "dft", "energy_above_hull_meV_per_atom": 35, "magnetic_order": "none"}, "notes_on_the_results": {"notes": ["By Löwdin's projections, Cu's d orbitals hold 9.73 electrons, and dxy + dx²−y² − (dxz + dyz)/2 − dz² is +0.01, with z along the axis of Vzz. These counts move charge from anions to cations, so they compare only between sites with like neighbours, and to about 0.03 electron. A positive imbalance makes Vzz more positive, but uneven p orbitals, which aren't counted, often outweigh it.", "At Y and Mg, a coarser mesh of k-points may change the gradient by up to a quarter, or by 0.04 × 10²¹ V/m² where it is small.", "The remaining notes are on the crystal's structure and ground state.", "The crystal lies 35 meV per atom above another structure of this formula, a measured one (COD 7222594) in space group P4/mbm."]}, "run_times": {"this_property": ["r²SCAN single point with electric field gradients (5 atoms, 3,888 k-points): 17 s on 16 vCPUs (Intel Xeon).", "r²SCAN single point with electric field gradients (5 atoms, 1,728 k-points): 30 s on 4 vCPUs (Intel Xeon).", "r²SCAN single point (5 atoms, 864 k-points): 25 s on 4 vCPUs (Intel Xeon).", "Together these used 8.2 vCPU-minutes."]}}